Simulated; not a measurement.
{"formula": "HfV2MoO6", "space_group": "R3", "property": "surface energy and band edges", "of": {"face": "(1 0 -1 4)", "terminations": ["O, with 2 O at 0.84 Å beneath it as cut", "O, with 2 O at 0.78 Å beneath it as cut"]}, "method": {"name": "r²SCAN+U (U = 1 eV on V and 2.7 eV on Mo) on a slab", "program": "our DFT code"}, "notes": ["The cut parts a slightly buckled plane of atoms, and a face that ends in the whole plane can have very different values.", "The cut breaks 9.9 V–O (2.11 to 2.16 Å), 7.4 Mo–O (2.13 to 2.15 Å) and 2.5 Hf–O (2.16 Å) bonds per nm², for the two new faces together.", "The slab's two sides differ, so its energy and stress are their means, and any pair of numbers is in the order of the terminations.", "With a U, the d or f electrons at a face may have several states, and no other was sought.", "The slab is bare and stoichiometric. A learned potential (PET-OMat) chose its cut.", "The values leave out spin–orbit coupling.", "The remaining notes are on the crystal's structure and ground state.", "In r²SCAN+U, our DFT code puts Mo₂O₃, of which our lists have no measured sample, 0.2 eV per Mo below a mixture of Mo and MoO₂, with the metal at its fitted energy. VASP, whose U acts on other orbitals, puts it 0.1 eV above. So the energy of a reaction in which trivalent Mo changes its valence is unsure by a few tenths of an eV per Mo, which can bear on the energy above the hull.", "The gap in r²SCAN+U may be too narrow, but a U on Mo or W can also open a gap in a crystal that is really a metal.", "r²SCAN+U can choose the wrong magnetic order, or give one to a crystal that really has none."], "caution": "Some of these results are doubtful; see the notes after them.", "values": {"mean_surface_energy_J_per_m2": null, "ionisation_energy_eV": null, "electron_affinity_eV": null}, "structure": {"cell": {"a": 5.218, "c": 14.505}, "sites": [["Hf", "3a", 0, 0, 0], ["V", "3a", 0, 0, 0.198], ["V", "3a", 0, 0, 0.7017], ["Mo", "3a", 0, 0, 0.5042], ["O", "9b", 0.0013, 0.3029, 0.6045], ["O", "9b", 0.0321, 0.6807, 0.7655]], "relaxed_in": "r²SCAN+U (U = 1 eV on V and 2.7 eV on Mo)", "starting_structure": "a calculated one from the Alexandria database", "slab": {"atoms": 120, "thickness_A": 17.0, "surface_cell": {"a": 5.22, "b": 15.45, "gamma": 90.0}}}, "ground_state": {"method": "r²SCAN+U", "program": "our DFT code", "energy_above_hull_meV_per_atom": 65, "magnetic_order": "antiferromagnetic"}, "notes_on_the_results": {"notes": ["Those differ slightly, which adds to the error of any difference between the runs, and can by itself fail a check.", "As cut, the slab has an electric field inside, from a polar cut or from charge that passes between its sides, and it wasn't relaxed. Another termination of this face needn't have one. Such a field tilts a slab's levels, and makes its energy depend on its thickness. So its figures are unreliable, and none is given as a value.", "The remaining notes are on the crystal's structure and ground state.", "The crystal's relaxation began in space group P1 with 10 atoms in the primitive cell, and ended within 0.03 Å of the higher symmetry of space group R3.", "The lowest calculated mixture of competing phases rests on the fitted energy of Mo, with which that metal's compounds are usually off by 0.1 eV for each of its atoms, and seldom by over 0.3. Alloys and other metal-rich compounds of Mo are left out in r²SCAN+U, and one of them might lower the mixture."], "on_the_method": {"known_error": "None applies, since it gives no value."}}, "run_times": {"this_property": ["The learned potential PET-OMat, first guess at the structure, which DFT may not use (20 atoms): 9 s on 4 vCPUs (AMD EPYC).", "The learned potential PET-OMat, screening and relaxations of candidate slabs, 8 runs: from 7 s (at most 96 atoms) to 6.3 min (at most 196 atoms, 7 faces) on 16 vCPUs, summing to 15 min.", "Our DFT code, r²SCAN+U single point (60 atoms, 36 k-points, spin-polarised, cell with vacuum): 24 min on 16 vCPUs (AMD EPYC).", "Our DFT code, r²SCAN+U single point (60 atoms, 121 k-points, spin-polarised, cell with vacuum): 44 min on 32 vCPUs (Intel Xeon).", "Our DFT code, r²SCAN+U single point, 24 runs (spin-polarised): from 17 s (20 atoms, 156 k-points) to 57 min (160 atoms, 12 k-points, cell with vacuum) on 16 vCPUs, summing to 4.4 h.", "Our DFT code, r²SCAN+U single point, 8 runs (spin-polarised, cell with vacuum): from 13 min (100 atoms, 66 k-points) to 1.8 h (160 atoms, 44 k-points) on 32 vCPUs, summing to 5.9 h.", "Our DFT code, r²SCAN+U relaxation in a fixed cell, 6 runs (spin-polarised): from 2.5 min (20 atoms, 156 k-points, 7 steps) to 58 min (100 atoms, 10 k-points, cell with vacuum, 20 steps) on 16 vCPUs, summing to 1.9 h.", "Our DFT code, r²SCAN+U relaxation in a fixed cell, 4 runs (spin-polarised): from 8.8 min (20 atoms, 1,188 k-points, 6 steps) to 76 min (160 atoms, 21 k-points, cell with vacuum, 11 steps) on 32 vCPUs (Intel Xeon), summing to 2.6 h.", "Our DFT code, r²SCAN+U single point with band energies, 3 runs (spin-polarised): from 14 s (20 atoms, 98 k-points, bands at 1 k-point) to 43 min (160 atoms, 12 k-points, bands at 22 k-points, cell with vacuum) on 16 vCPUs, summing to 51 min.", "Our DFT code, r²SCAN+U single point with band energies (20 atoms, 32 k-points, bands at 1 k-point, spin-polarised): 10 s on 4 vCPUs (AMD EPYC).", "Our DFT code, r²SCAN+U single point with band energies (160 atoms, 44 k-points, bands at 22 k-points, spin-polarised, cell with vacuum): 64 min on 32 vCPUs (Intel Xeon).", "Our DFT code, HSE06 single point with band energies (20 atoms, 32 k-points, bands at 2 k-points, spin-polarised): 73 s on 16 vCPUs (AMD EPYC).", "Our DFT code, HSE06 single point (80 atoms, 4 k-points, spin-polarised, cell with vacuum): 2.5 h on 32 vCPUs (Intel Xeon).", "Together these used 534 vCPU-hours.", "These runs were for 9 cuts of its faces together."]}}